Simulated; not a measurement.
{"formula": "Ca2FeIrO6", "space_group": "C2/m", "property": "electric field gradients and quadrupole couplings", "method": {"name": "r²SCAN+U (U = 2.5 eV on Fe)", "program": "dft", "known_error": "These runs use the DFT code's usual PAW data, as the ground state did."}, "notes": ["The gradients are for atoms at rest. Vzz is the tensor's principal value of largest size. A coupling is the size of eQVzz/h, for the isotope's tabulated quadrupole moment Q (Stone, IAEA, INDC(NDS)-0833, 2021). A site's number counts its element's sites in the structure's order.", "Spin–orbit coupling is left out, which can move the gradients at and beside Ir. In our tests it moved some heavy elements' by next to nothing, and Bi's in Bi₂Se₃ by over half.", "The gradients are those of the magnetic state, whose order, uneven filling of the orbitals or slight distortion can give a site a gradient or an asymmetry that the structure's symmetry forbids. Where it makes a site's atoms differ, the largest is given. An NQR line leaves out the hyperfine field of that order, which would split it.", "The gradient at Ir depends on how its open d shell is filled, which spin–orbit coupling, left out here, can change. In our tests on four salts of Fe with nearly degenerate d orbitals, the splittings were mostly 1.6 to 3 times too large.", "The remaining notes are on the crystal's structure and ground state.", "The magnetic orders were compared without spin–orbit coupling, which is strong on Ir, and can change which is lowest.", "r²SCAN+U can choose the wrong magnetic order, or give one to a crystal that really has none."], "caution": "Some of these results are doubtful; see the notes after them.", "structure": {"cell": {"a": 9.413, "b": 5.453, "c": 5.492, "beta": 125.47}, "sites": [["Ca", "4i", 0.2496, 0, 0.7341], ["Fe", "2a", 0, 0, 0], ["Ir", "2d", 0, 0.5, 0.5], ["O", "4i", 0.2539, 0, 0.1597], ["O", "8j", 0.052, 0.2516, 0.3051]], "relaxed_in": "r²SCAN+U (U = 2.5 eV on Fe)", "starting_structure": "a calculated one from the Alexandria database"}, "values": {"sites": {"Ca": {"Vzz_1e21_V_per_m2": -2.58, "asymmetry": 0.43, "isotope": "43Ca", "quadrupole_coupling_size_MHz": 2.54, "highest_NQR_line_MHz": 0.534}, "Fe": {"Vzz_1e21_V_per_m2": -0.37, "asymmetry": 0.88}, "Ir": {"Vzz_1e21_V_per_m2": -3.98, "asymmetry": 0.39, "Vzz_axis": "at 44° to its shortest bond (to O)", "isotope": "191Ir", "quadrupole_coupling_size_MHz": 78.5, "highest_NQR_line_MHz": 40.2}, "O1": {"Vzz_1e21_V_per_m2": 8.59, "asymmetry": 0.21, "isotope": "17O", "quadrupole_coupling_size_MHz": 5.32, "highest_NQR_line_MHz": 1.58}, "O2": {"Vzz_1e21_V_per_m2": 8.73, "asymmetry": 0.03, "isotope": "17O", "quadrupole_coupling_size_MHz": 5.41, "highest_NQR_line_MHz": 1.62}}}, "ground_state": {"method": "r²SCAN+U", "program": "dft", "energy_above_hull_meV_per_atom": 25, "magnetic_order": "ferromagnetic"}, "notes_on_the_results": {"notes": ["At Ir, a coarser mesh of k-points changes the gradient by 7%.", "By Löwdin's projections in the DFT code, Ir's d orbitals hold 6.76 electrons, and dxy + dx²−y² − (dxz + dyz)/2 − dz² is −0.01, with z along the axis of Vzz. These counts move charge from anions to cations, so they compare only between sites with like neighbours, and to about 0.03 electron. A positive imbalance makes Vzz more positive, but uneven p orbitals, which aren't counted, often outweigh it.", "The gradient at Ir is less sure than the known error says.", "At Ca, Fe, O1 and O2, a coarser mesh of k-points may change the gradient by up to a quarter, or by 0.04 × 10²¹ V/m² where it is small.", "Where the asymmetry is near 1, Vzz's sign and axis say little.", "The remaining notes are on the crystal's structure and ground state.", "Another structure of this formula, one from the Materials Project in space group P2_1/c, lies 21 meV per atom below the crystal.", "The electrons with a U may settle in several states, and this is the lowest that a search found in this cell.", "The crystal comes out as a metal with its U, which suits insulators: a U favours moments, and an order of charges or orbitals that would open a gap can be missed."]}, "run_times": {"this_property": ["r²SCAN+U single point with electric field gradients (10 atoms, 15×15×15 k-mesh, spin-polarised): 58 s on 16 vCPUs (Intel Xeon).", "r²SCAN+U single point with electric field gradients on a coarser k-mesh as a check (10 atoms, 12×12×12 k-mesh, spin-polarised): 52 s on 16 vCPUs (Intel Xeon).", "r²SCAN+U single point (10 atoms, 1,024 k-points, spin-polarised): 53 s on 16 vCPUs (AMD EPYC).", "Together these used 43 vCPU-minutes."]}}